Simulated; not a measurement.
{"material": "Zr on CdTe(001)", "family": "semiconductors under one contact", "design": {"semiconductor": "CdTe", "face": "(001)", "contact": "Zr"}, "name": "Zr on CdTe(001)", "semiconductor": "CdTe", "semiconductor_face": "(001)", "contact": "Zr", "contact_structure": "hcp", "contact_space_group": "P6_3/mmc", "spin": "none, so any magnetic order is left out", "terminating_element": null, "segregated_element": null, "method": "Periodic cells of alternating semiconductor and contact, each with two interfaces and its own orientation of the contact, which takes the strain. The learned potential PET-MAD chose each cell's endings and arrangement. Our DFT code then relaxed all but the semiconductor's middle in r²SCAN (PAW, 480 eV). A barrier joins r²SCAN's Fermi level to the bulk's HSE06 band edges through the electrostatic potential in that middle, with spin–orbit coupling in the valence edge. It and the interface energy are means of the cell's two interfaces. The interface energy is against the bulk semiconductor and the strained contact, whose strain energy is the learned potential's, at the chemical potentials given, which are in the middle of any range that is left free, and against the pure element for any added atoms. That with no reservoir has each cell at the potentials that favour it least, of those that the two crystals allow. A relaxation has settled once its forces are under 0.12 eV/Å and the next step promises under 0.03 eV, or once they are under 0.35 eV/Å and two steps have gained under 0.03 eV.", "check_against_measurements": {"summary": "The calculated electron barriers were compared with 84 published values, for cleanly laid metals and a few silicides on 16 semiconductors, and their difference between two semiconductors under one contact was 0.42 eV off (root mean square), or 0.38 eV without two partly finished cases. Diamond, SiC, GaN and ZnO were then set aside, as their barriers had been 0.6 to 1.2 eV off in separate checks of changing the contact, and on the other eleven it was 0.30 eV off, against 0.58 eV for predicting none, with barriers that were 0.16 eV too low on average, and nearly 0.4 eV on ZnS, ZnTe and CdTe. The difference between two contacts on one III–V crystal was worse than predicting none, and so was that between two nitrides or other such compounds on Si or Ge. On Ge, counting a later comparison, six of the seven contacts that were calculated under 0.35 eV measure 0.49 to 0.60. The ordered alloys, InAs, GaSb, AlSb, AlP, BP, BAs, BeTe, CdSe, the polar faces of CdS, compound contacts on any of these but Si and Ge, hole barriers, interface energies and the effect of changing the face are unchecked.", "properties": {"electron barrier": {"bar": "missed, with an error in a change of 0.42 eV, against a bar of 0.40 and 1.50 for predicting no change, once two partly finished cases are counted", "least_change_taken_as_resolved": "0.45 eV"}}, "failed": {"a barrier's change between two contacts on one III–V crystal": "an error in a change of 0.22 eV, against a bar of 0.40 and 0.17 for predicting no change", "a barrier's change between two nitrides or other such compounds on Si or Ge": "an error in a change of 0.36 eV, against a bar of 0.40 and 0.26 for predicting no change"}}, "notes": ["every interface is clean and at 0 K; the search lets the outer 3 to 4 Å of each crystal mix, which for a reactive metal can take up most or all of the contact, as that may be only 11 Å thick", "the search is short and can miss the lowest arrangement, and the barriers have no image lowering or band bending", "the k-mesh is shifted to leave out the zone's centre, so states at a band's very edge aren't sampled; a negative barrier means that the Fermi level lies in the band, and its size is rough", "VASP supplied the band edges' small steps from the k-mesh to the true extrema, and the spin–orbit shift"], "caution": "Some of these results are doubtful; see the notes after them.", "electron_barrier_eV": 0.45, "hole_barrier_eV": 0.79, "hse06_band_gap_eV": 1.24, "interface_energy_J_per_m2": -0.31, "interface_energy_with_no_reservoir_J_per_m2": 0.1, "values_are": "means over the cells", "cells_without_a_result": 0, "barrier_standard_error_eV": 0.15, "barrier_standard_error_is": "from the difference between a cell's two interfaces", "chemical_potentials_against_the_elements_eV": {"Cd": -0.57, "Te": -0.57, "Zr": 0.0}, "cells": [{"contact_face": "(10-10)", "contact_strains_percent": [1.1, -4.5], "area_angstrom2": 64.6, "formula": "Cd20Te27Zr33", "electron_barrier_eV": 0.58, "hole_barrier_eV": 0.66, "interface_energy_J_per_m2": -0.42, "rough_electron_barriers_at_the_semiconductors_upper_and_lower_faces_from_the_field_in_its_middle_eV": [0.31, 0.85], "k_mesh": [4, 4, 1], "largest_force_eV_per_angstrom": 0.108, "relaxation_settled": true, "thickest_mixed_layer_angstrom": 1.3, "contact_atoms": 33, "contact_atoms_over_3.6_angstrom_from_the_semiconductors": 15, "structure_from_the_learned_potential": {"lattice_angstrom": [[4.639, 4.639, 0.0], [-9.278, 4.639, 0.0], [1.416, -1.556, 36.958]], "species": ["Zr", "Zr", "Zr", "Zr", "Zr", "Zr", "Zr", "Zr", "Te", "Zr", "Zr", "Zr", "Te", "Te", "Te", "Te", "Cd", "Cd", "Cd", "Te", "Te", "Te", "Cd", "Cd", "Cd", "Te", "Te", "Te", "Cd", "Cd", "Cd", "Te", "Te", "Te", "Cd", "Cd", "Cd", "Te", "Te", "Te", "Cd", "Cd", "Cd", "Te", "Te", "Te", "Cd", "Cd", "Cd", "Te", "Te", "Te", "Cd", "Cd", "Te", "Te", "Zr", "Te", "Zr", "Te", "Zr", "Zr", "Zr", "Zr", "Zr", "Zr", "Zr", "Zr", "Zr", "Zr", "Zr", "Zr", "Zr", "Zr", "Zr", "Zr", "Zr", "Zr", "Zr", "Zr"], "cartesian_positions_angstrom": [[-3.897, 5.922, -16.245], [2.337, 5.192, -15.854], [-6.219, 3.831, -15.957], [-0.264, 2.756, -15.962], [-6.564, 6.95, -15.13], [-0.356, 5.774, -15.0], [-8.806, 4.613, -14.574], [-2.779, 3.557, -14.351], [-2.818, 6.668, -13.73], [-5.784, 4.354, -13.016], [0.47, 3.354, -12.943], [-1.808, 0.899, -12.578], [-5.822, 7.386, -12.472], [0.209, 6.508, -12.308], [-8.275, 5.406, -11.658], [-1.786, 3.632, -11.307], [-4.832, 4.613, -10.081], [0.861, 4.575, -9.798], [3.714, 4.758, -9.502], [-4.656, 6.944, -8.312], [-4.637, 2.306, -8.273], [0.015, 2.398, -8.047], [-2.397, 2.348, -6.542], [-2.324, 6.954, -6.612], [2.402, 2.286, -6.539], [-2.32, 4.639, -4.92], [-6.959, 4.639, -4.92], [2.32, 4.639, -4.92], [0.0, 0.0, -3.28], [0.0, 4.639, -3.28], [-4.639, 4.639, -3.28], [0.0, 2.32, -1.64], [0.0, 6.959, -1.64], [-4.639, 6.959, -1.64], [-2.32, 6.959, 0.0], [2.32, 2.32, 0.0], [-2.32, 2.32, 0.0], [-6.959, 4.639, 1.64], [2.32, 4.639, 1.64], [-2.32, 4.639, 1.64], [0.0, 4.639, 3.28], [-4.639, 4.639, 3.28], [0.0, 0.0, 3.28], [0.0, 6.959, 4.92], [-4.639, 6.959, 4.92], [0.0, 2.32, 4.92], [2.357, 2.385, 6.538], [-2.315, 2.208, 6.552], [-2.329, 6.968, 6.591], [-7.28, 4.706, 8.082], [2.602, 4.62, 8.293], [-2.692, 4.558, 8.245], [-0.027, 4.488, 8.559], [-5.976, 4.955, 10.454], [-3.596, 6.944, 10.864], [-0.532, 2.548, 10.891], [-2.524, 4.452, 11.589], [-4.467, 2.359, 12.133], [-8.621, 4.894, 12.095], [2.722, 3.352, 12.485], [-5.142, 5.398, 13.219], [-2.472, 7.462, 13.525], [-1.806, 1.725, 13.442], [0.195, 4.201, 13.385], [1.458, 1.476, 14.911], [-4.322, 2.623, 15.136], [3.925, 3.84, 15.114], [-2.147, 4.895, 15.037], [-1.37, 2.102, 16.368], [-4.961, 5.626, 16.253], [0.98, 4.42, 16.328], [-7.137, 3.174, 16.453], [-3.061, 3.975, 17.873], [2.826, 2.83, 18.194], [-0.61, 6.168, 18.105], [0.5, 0.47, 17.949], [-0.068, 3.373, 19.132], [-3.498, 6.867, 19.284], [-2.256, 1.202, 19.482], [-5.907, 4.483, 19.092]]}, "structure_relaxed_in_r2scan": {"lattice_angstrom": [[4.639, 4.639, 0.0], [-9.278, 4.639, 0.0], [1.27, -1.684, 37.0]], "species": ["Zr", "Zr", "Zr", "Zr", "Zr", "Zr", "Zr", "Zr", "Te", "Zr", "Zr", "Zr", "Te", "Te", "Te", "Te", "Cd", "Cd", "Cd", "Te", "Te", "Te", "Cd", "Cd", "Cd", "Te", "Te", "Te", "Cd", "Cd", "Cd", "Te", "Te", "Te", "Cd", "Cd", "Cd", "Te", "Te", "Te", "Cd", "Cd", "Cd", "Te", "Te", "Te", "Cd", "Cd", "Cd", "Te", "Te", "Te", "Cd", "Cd", "Te", "Te", "Zr", "Te", "Zr", "Te", "Zr", "Zr", "Zr", "Zr", "Zr", "Zr", "Zr", "Zr", "Zr", "Zr", "Zr", "Zr", "Zr", "Zr", "Zr", "Zr", "Zr", "Zr", "Zr", "Zr"], "cartesian_positions_angstrom": [[-3.939, 5.973, -16.352], [2.286, 5.056, -15.881], [-6.228, 3.917, -15.925], [-0.299, 2.736, -15.995], [-6.58, 6.888, -15.003], [-0.375, 5.786, -15.132], [-8.857, 4.63, -14.582], [-2.808, 3.561, -14.374], [-2.858, 6.67, -13.8], [-5.743, 4.322, -13.002], [0.458, 3.425, -13.011], [-1.798, 0.885, -12.521], [-5.771, 7.4, -12.393], [0.212, 6.494, -12.419], [-8.27, 5.476, -11.73], [-1.77, 3.608, -11.303], [-4.891, 4.604, -10.068], [0.891, 4.552, -9.811], [3.712, 4.792, -9.461], [-4.625, 6.949, -8.315], [-4.649, 2.293, -8.285], [0.044, 2.407, -8.013], [-2.403, 2.353, -6.56], [-2.306, 6.953, -6.599], [2.442, 2.29, -6.533], [-2.32, 4.639, -4.92], [-6.959, 4.639, -4.92], [2.32, 4.639, -4.92], [0.0, 0.0, -3.28], [0.0, 4.639, -3.28], [-4.639, 4.639, -3.28], [0.0, 2.32, -1.64], [0.0, 6.959, -1.64], [-4.639, 6.959, -1.64], [-2.32, 6.959, 0.0], [2.32, 2.32, 0.0], [-2.32, 2.32, 0.0], [-6.959, 4.639, 1.64], [2.32, 4.639, 1.64], [-2.32, 4.639, 1.64], [0.0, 4.639, 3.28], [-4.639, 4.639, 3.28], [0.0, 0.0, 3.28], [0.0, 6.959, 4.92], [-4.639, 6.959, 4.92], [0.0, 2.32, 4.92], [2.36, 2.386, 6.55], [-2.321, 2.229, 6.555], [-2.339, 7.016, 6.6], [-7.33, 4.736, 8.126], [2.607, 4.637, 8.285], [-2.706, 4.595, 8.26], [-0.03, 4.496, 8.522], [-5.811, 4.845, 10.413], [-3.52, 6.991, 10.927], [-0.588, 2.574, 10.878], [-2.594, 4.422, 11.64], [-4.483, 2.3, 12.2], [-8.562, 4.977, 12.048], [2.727, 3.281, 12.46], [-5.126, 5.336, 13.234], [-2.513, 7.547, 13.6], [-1.779, 1.678, 13.466], [0.182, 4.144, 13.376], [1.486, 1.426, 14.876], [-4.274, 2.626, 15.191], [3.964, 3.833, 15.08], [-2.095, 4.909, 15.12], [-1.318, 2.083, 16.326], [-4.904, 5.625, 16.179], [1.01, 4.466, 16.31], [-7.069, 3.175, 16.466], [-3.053, 3.957, 17.853], [2.806, 2.803, 18.126], [-0.606, 6.167, 18.2], [0.485, 0.425, 17.964], [-0.114, 3.31, 19.062], [-3.506, 6.883, 19.266], [-2.277, 1.151, 19.455], [-5.891, 4.563, 19.11]]}}, {"contact_face": "(0001)", "contact_strains_percent": [1.1, -2.7], "area_angstrom2": 107.6, "formula": "Cd35Te43Zr70", "electron_barrier_eV": 0.33, "hole_barrier_eV": 0.91, "interface_energy_J_per_m2": -0.21, "rough_electron_barriers_at_the_semiconductors_upper_and_lower_faces_from_the_field_in_its_middle_eV": [0.22, 0.44], "k_mesh": [4, 2, 1], "largest_force_eV_per_angstrom": 0.089, "relaxation_settled": true, "thickest_mixed_layer_angstrom": 2.7, "contact_atoms": 70, "contact_atoms_over_3.6_angstrom_from_the_semiconductors": 39, "structure_from_the_learned_potential": {"lattice_angstrom": [[4.639, 4.639, 0.0], [-13.917, 9.278, 0.0], [-3.81, 3.76, 40.269]], "species": ["Zr", "Zr", "Zr", "Zr", "Zr", "Zr", "Zr", "Zr", "Zr", "Zr", "Zr", "Zr", "Zr", "Te", "Zr", "Te", "Zr", "Zr", "Zr", "Zr", "Zr", "Zr", "Zr", "Zr", "Te", "Te", "Te", "Te", "Te", "Cd", "Cd", "Cd", "Cd", "Cd", "Te", "Te", "Te", "Te", "Te", "Cd", "Cd", "Cd", "Cd", "Cd", "Te", "Te", "Te", "Te", "Te", "Cd", "Cd", "Cd", "Cd", "Cd", "Te", "Te", "Te", "Te", "Te", "Cd", "Cd", "Cd", "Cd", "Cd", "Te", "Te", "Te", "Te", "Te", "Cd", "Cd", "Cd", "Cd", "Cd", "Te", "Te", "Te", "Te", "Te", "Cd", "Cd", "Cd", "Cd", "Cd", "Te", "Te", "Te", "Te", "Te", "Cd", "Cd", "Te", "Cd", "Cd", "Cd", "Zr", "Te", "Te", "Te", "Te", "Zr", "Zr", "Zr", "Zr", "Zr", "Zr", "Zr", "Zr", "Zr", "Zr", "Zr", "Te", "Zr", "Zr", "Zr", "Zr", "Zr", "Zr", "Zr", "Zr", "Zr", "Zr", "Zr", "Zr", "Zr", "Zr", "Zr", "Zr", "Zr", "Zr", "Zr", "Zr", "Zr", "Zr", "Zr", "Zr", "Zr", "Zr", "Zr", "Zr", "Zr", "Zr", "Zr", "Zr", "Zr", "Zr", "Zr", "Zr"], "cartesian_positions_angstrom": [[-3.499, 7.472, -16.729], [-5.781, 5.175, -16.73], [-12.807, 9.867, -16.353], [-7.33, 11.303, -16.378], [-9.623, 9.029, -16.376], [-10.375, 12.085, -16.329], [-0.44, 6.739, -16.357], [2.685, 5.948, -16.244], [-2.658, 4.323, -16.256], [0.391, 3.645, -16.233], [-4.188, 10.532, -16.104], [-6.466, 8.152, -16.041], [-4.354, 6.047, -14.213], [-10.362, 7.416, -13.84], [-2.086, 8.418, -14.229], [2.131, 4.203, -13.801], [-8.79, 12.796, -13.725], [-3.574, 2.838, -13.624], [-11.113, 10.485, -13.72], [-8.069, 9.747, -13.714], [-0.287, 1.924, -13.599], [-1.192, 5.211, -13.601], [-4.986, 9.092, -13.288], [-7.43, 6.702, -13.245], [-3.029, 7.028, -11.9], [-5.443, 4.839, -11.873], [-12.71, 9.778, -11.456], [-1.681, 3.29, -11.45], [-6.987, 8.73, -11.179], [-9.26, 10.96, -11.147], [0.093, 6.145, -11.007], [-4.335, 10.49, -10.631], [-4.72, 4.752, -8.929], [0.192, 0.165, -8.693], [-9.295, 11.424, -8.289], [-0.002, 6.773, -8.206], [-9.291, 7.298, -8.272], [-4.667, 7.328, -8.204], [0.032, 2.768, -8.103], [-6.832, 11.518, -6.611], [-2.443, 6.95, -6.53], [-7.043, 6.961, -6.609], [2.309, 2.305, -6.513], [-2.242, 2.312, -6.52], [-11.598, 9.278, -4.92], [-2.32, 9.278, -4.92], [-6.959, 9.278, -4.92], [2.32, 4.639, -4.92], [-2.32, 4.639, -4.92], [-4.639, 9.278, -3.28], [0.0, 4.639, -3.28], [-4.639, 4.639, -3.28], [-9.278, 9.278, -3.28], [0.0, 0.0, -3.28], [-9.278, 6.959, -1.64], [0.0, 6.959, -1.64], [-4.639, 6.959, -1.64], [-9.278, 11.598, -1.64], [0.0, 2.32, -1.64], [-2.32, 6.959, 0.0], [2.32, 2.32, 0.0], [-2.32, 2.32, 0.0], [-6.959, 6.959, 0.0], [-6.959, 11.598, 0.0], [-2.32, 9.278, 1.64], [2.32, 4.639, 1.64], [-2.32, 4.639, 1.64], [-6.959, 9.278, 1.64], [-11.598, 9.278, 1.64], [0.0, 4.639, 3.28], [-9.278, 9.278, 3.28], [0.0, 0.0, 3.28], [-4.639, 4.639, 3.28], [-4.639, 9.278, 3.28], [0.0, 6.959, 4.92], [-9.278, 11.598, 4.92], [0.0, 2.32, 4.92], [-4.639, 6.959, 4.92], [-9.278, 6.959, 4.92], [2.326, 2.427, 6.549], [-6.959, 7.076, 6.514], [-6.972, 11.447, 6.54], [-2.249, 2.268, 6.663], [-2.298, 6.986, 6.501], [1.855, 4.606, 8.18], [-6.669, 9.248, 8.277], [-11.925, 9.276, 8.128], [-2.646, 9.304, 8.142], [-2.079, 4.76, 8.243], [-9.29, 9.084, 8.809], [-4.69, 4.865, 9.012], [-0.332, 1.874, 10.784], [2.287, 4.022, 10.859], [-1.201, 4.956, 11.017], [-2.989, 9.053, 10.968], [-11.705, 9.73, 11.084], [-9.131, 11.078, 11.15], [-5.212, 6.922, 11.155], [-9.966, 7.209, 11.234], [-3.965, 3.054, 11.365], [0.45, 3.311, 13.302], [2.715, 5.856, 13.284], [-5.7, 4.928, 13.353], [-7.309, 11.392, 13.434], [-10.507, 12.033, 13.542], [-6.536, 8.165, 13.445], [-3.414, 7.358, 13.515], [-9.549, 9.092, 13.505], [-8.75, 5.886, 13.556], [-0.477, 6.421, 13.63], [-2.662, 4.244, 13.664], [-12.64, 9.69, 13.784], [1.072, 5.137, 15.947], [-5.204, 6.749, 15.958], [-5.932, 9.881, 15.97], [4.132, 4.472, 16.122], [-4.418, 3.628, 16.095], [-1.29, 2.916, 16.076], [-2.827, 9.075, 16.074], [-8.234, 7.59, 16.052], [-11.284, 8.343, 16.099], [1.851, 2.15, 16.205], [-8.973, 10.706, 16.099], [-2.132, 5.971, 16.2], [-3.402, 7.346, 18.716], [-0.295, 6.546, 18.704], [-5.697, 5.023, 18.671], [-2.634, 4.214, 18.762], [0.455, 3.474, 18.688], [-10.369, 12.018, 18.788], [-7.21, 11.19, 18.596], [2.774, 5.772, 18.662], [-12.705, 9.673, 18.746], [-9.552, 8.893, 18.618], [-6.449, 8.106, 18.645], [-4.15, 10.438, 18.655], [-2.053, 6.021, 21.318], [1.039, 5.231, 21.271], [-4.404, 3.685, 21.308], [-1.278, 2.894, 21.314], [1.84, 2.124, 21.457], [-9.024, 10.674, 21.113], [-5.894, 9.837, 21.209], [4.157, 4.444, 21.459], [-11.348, 8.346, 21.128], [-8.198, 7.535, 21.218], [-5.126, 6.764, 21.323], [-2.818, 9.101, 21.318]]}, "structure_relaxed_in_r2scan": {"lattice_angstrom": [[4.639, 4.639, 0.0], [-13.917, 9.278, 0.0], [-3.797, 3.714, 40.283]], "species": ["Zr", "Zr", "Zr", "Zr", "Zr", "Zr", "Zr", "Zr", "Zr", "Zr", "Zr", "Zr", "Zr", "Te", "Zr", "Te", "Zr", "Zr", "Zr", "Zr", "Zr", "Zr", "Zr", "Zr", "Te", "Te", "Te", "Te", "Te", "Cd", "Cd", "Cd", "Cd", "Cd", "Te", "Te", "Te", "Te", "Te", "Cd", "Cd", "Cd", "Cd", "Cd", "Te", "Te", "Te", "Te", "Te", "Cd", "Cd", "Cd", "Cd", "Cd", "Te", "Te", "Te", "Te", "Te", "Cd", "Cd", "Cd", "Cd", "Cd", "Te", "Te", "Te", "Te", "Te", "Cd", "Cd", "Cd", "Cd", "Cd", "Te", "Te", "Te", "Te", "Te", "Cd", "Cd", "Cd", "Cd", "Cd", "Te", "Te", "Te", "Te", "Te", "Cd", "Cd", "Te", "Cd", "Cd", "Cd", "Zr", "Te", "Te", "Te", "Te", "Zr", "Zr", "Zr", "Zr", "Zr", "Zr", "Zr", "Zr", "Zr", "Zr", "Zr", "Te", "Zr", "Zr", "Zr", "Zr", "Zr", "Zr", "Zr", "Zr", "Zr", "Zr", "Zr", "Zr", "Zr", "Zr", "Zr", "Zr", "Zr", "Zr", "Zr", "Zr", "Zr", "Zr", "Zr", "Zr", "Zr", "Zr", "Zr", "Zr", "Zr", "Zr", "Zr", "Zr", "Zr", "Zr", "Zr", "Zr"], "cartesian_positions_angstrom": [[-3.502, 7.5, -16.709], [-5.789, 5.198, -16.698], [-12.804, 9.838, -16.355], [-7.308, 11.308, -16.302], [-9.604, 9.005, -16.313], [-10.411, 12.09, -16.326], [-0.44, 6.737, -16.37], [2.691, 5.932, -16.285], [-2.671, 4.337, -16.298], [0.387, 3.62, -16.289], [-4.172, 10.515, -16.054], [-6.462, 8.144, -16.014], [-4.345, 6.063, -14.194], [-10.375, 7.431, -13.743], [-2.076, 8.429, -14.235], [2.079, 4.225, -13.79], [-8.801, 12.781, -13.767], [-3.529, 2.787, -13.682], [-11.107, 10.47, -13.771], [-8.039, 9.718, -13.688], [-0.255, 1.91, -13.669], [-1.108, 5.179, -13.678], [-4.988, 9.096, -13.29], [-7.417, 6.701, -13.26], [-3.004, 7.034, -11.934], [-5.404, 4.805, -11.921], [-12.749, 9.795, -11.478], [-1.686, 3.306, -11.48], [-6.992, 8.735, -11.15], [-9.322, 10.975, -11.147], [0.086, 6.144, -11.052], [-4.307, 10.484, -10.639], [-4.707, 4.772, -9.016], [0.162, 0.172, -8.734], [-9.316, 11.433, -8.274], [-0.008, 6.8, -8.22], [-9.294, 7.311, -8.268], [-4.665, 7.339, -8.208], [0.014, 2.776, -8.119], [-6.838, 11.523, -6.619], [-2.444, 6.95, -6.545], [-7.026, 6.959, -6.626], [2.268, 2.308, -6.52], [-2.262, 2.316, -6.54], [-11.598, 9.278, -4.92], [-2.32, 9.278, -4.92], [-6.959, 9.278, -4.92], [2.32, 4.639, -4.92], [-2.32, 4.639, -4.92], [-4.639, 9.278, -3.28], [0.0, 4.639, -3.28], [-4.639, 4.639, -3.28], [-9.278, 9.278, -3.28], [0.0, 0.0, -3.28], [-9.278, 6.959, -1.64], [0.0, 6.959, -1.64], [-4.639, 6.959, -1.64], [-9.278, 11.598, -1.64], [0.0, 2.32, -1.64], [-2.32, 6.959, 0.0], [2.32, 2.32, 0.0], [-2.32, 2.32, 0.0], [-6.959, 6.959, 0.0], [-6.959, 11.598, 0.0], [-2.32, 9.278, 1.64], [2.32, 4.639, 1.64], [-2.32, 4.639, 1.64], [-6.959, 9.278, 1.64], [-11.598, 9.278, 1.64], [0.0, 4.639, 3.28], [-9.278, 9.278, 3.28], [0.0, 0.0, 3.28], [-4.639, 4.639, 3.28], [-4.639, 9.278, 3.28], [0.0, 6.959, 4.92], [-9.278, 11.598, 4.92], [0.0, 2.32, 4.92], [-4.639, 6.959, 4.92], [-9.278, 6.959, 4.92], [2.324, 2.397, 6.57], [-6.962, 7.089, 6.516], [-6.972, 11.472, 6.55], [-2.256, 2.261, 6.66], [-2.3, 7.003, 6.505], [1.824, 4.602, 8.166], [-6.644, 9.259, 8.252], [-11.907, 9.274, 8.168], [-2.635, 9.316, 8.149], [-2.06, 4.768, 8.218], [-9.262, 9.131, 8.839], [-4.67, 4.891, 8.976], [-0.335, 1.883, 10.767], [2.31, 4.033, 10.865], [-1.227, 5.024, 11.017], [-2.948, 9.071, 10.998], [-11.706, 9.795, 11.156], [-9.132, 11.149, 11.131], [-5.254, 6.937, 11.165], [-9.996, 7.208, 11.244], [-3.936, 3.082, 11.361], [0.476, 3.312, 13.288], [2.773, 5.834, 13.316], [-5.682, 4.888, 13.408], [-7.332, 11.391, 13.495], [-10.556, 11.984, 13.558], [-6.523, 8.2, 13.451], [-3.406, 7.321, 13.491], [-9.539, 9.098, 13.514], [-8.732, 5.879, 13.535], [-0.459, 6.432, 13.616], [-2.637, 4.254, 13.658], [-12.765, 9.676, 13.82], [1.076, 5.121, 15.925], [-5.213, 6.7, 15.964], [-5.917, 9.867, 15.998], [4.103, 4.369, 16.194], [-4.412, 3.598, 16.101], [-1.256, 2.914, 16.06], [-2.85, 9.057, 16.045], [-8.245, 7.574, 16.073], [-11.263, 8.339, 16.108], [1.847, 2.133, 16.257], [-8.995, 10.666, 16.07], [-2.116, 5.961, 16.206], [-3.435, 7.356, 18.695], [-0.324, 6.548, 18.727], [-5.745, 5.014, 18.669], [-2.674, 4.216, 18.75], [0.427, 3.519, 18.678], [-10.4, 12.032, 18.846], [-7.253, 11.22, 18.579], [2.74, 5.801, 18.654], [-12.742, 9.686, 18.802], [-9.579, 8.927, 18.612], [-6.48, 8.119, 18.661], [-4.176, 10.453, 18.652], [-2.043, 5.988, 21.381], [1.08, 5.192, 21.374], [-4.398, 3.643, 21.373], [-1.24, 2.852, 21.402], [1.871, 2.066, 21.552], [-9.002, 10.65, 21.16], [-5.902, 9.805, 21.26], [4.187, 4.399, 21.562], [-11.327, 8.31, 21.141], [-8.212, 7.499, 21.275], [-5.127, 6.721, 21.38], [-2.825, 9.058, 21.386]]}}], "notes_on_the_results": {"notes": ["in cells 1 and 2 the two interfaces together are rich in the semiconductor's anions, as the search could choose among a face's endings and add atoms; a real contact with fewer to draw on could have another barrier", "in 1 of its 2 cells the two crystals have mixed, so the interface isn't abrupt: the barrier there is that of the mixed layer found, and not of the contact's own crystal and face, and the interface energy includes the heat of that reaction, as far as this thin cell and short search let it go", "the search could add or remove atoms at the chemical potentials given, as if from a reservoir, and the interface energy includes what that gained; had the two crystals been their only source, with pure elements left over, the same cells would give 0.10 J/m², or less if those elements reacted in turn", "the calculated gap is 0.2 to 0.4 eV narrower than the measured one"]}, "run_times": ["structure search with the learned potential PET-MAD, 2 runs (80 to 148 atoms): 548 to 615 s each on 16 vCPUs (AMD EPYC).", "r²SCAN relaxation in our DFT code, 2 runs (80 to 148 atoms): 222 to 587 s each on 16 vCPUs (AMD EPYC).", "r²SCAN single point in our DFT code (80 atoms): 587 s on 16 vCPUs (AMD EPYC).", "r²SCAN single point in our DFT code (148 atoms): 127 s on 60 vCPUs (AMD EPYC)."]}